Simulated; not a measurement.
{"formula": "MnFeNiSi", "space_group": "F-43m", "property": "Bader charges", "method": {"name": "r²SCAN, with Bader's analysis of the density", "program": "our DFT code", "known_error": "In our tests on over 100 crystals, our DFT code's and VASP's mean charges of an element differed by 0.01 e in the median, and by about 0.3 e at most, in perchlorates, where our DFT code's match a calculation with all the electrons."}, "notes": ["A Bader charge is not an oxidation state: in a salt it's usually smaller, and in an alloy it also counts how the atoms share the space.", "Our own script averages the atoms' charges, and gives any maximum of the density on a bond between two like atoms of a non-metal or metalloid to those atoms.", "Electrons between the atoms, as in an electride, count as an atom's unless the density has a maximum there.", "The remaining notes are on the crystal's structure and ground state.", "r²SCAN puts the magnetic metals Cr, Fe and Co too low in energy beside many of their compounds, so one that has been made can seem unstable, most of all where that element is among its competing phases.", "r²SCAN can give a metal moments that are too large, or that the real one lacks, and can choose the wrong order."], "structure": {"cell": {"a": 5.629}, "sites": [["Mn", "4a", 0, 0, 0], ["Fe", "4c", 0.25, 0.25, 0.25], ["Ni", "4d", 0.75, 0.75, 0.75], ["Si", "4b", 0.5, 0.5, 0.5]], "relaxed_in": "r²SCAN", "starting_structure": "a calculated one from the Open Quantum Materials Database"}, "values": {"mean_charges_e": {"Mn": 0.61, "Fe": -0.19, "Ni": -0.44, "Si": 0.03}, "mean_basin_volumes_Å3": {"Mn": 9.7, "Fe": 11.2, "Ni": 11.5, "Si": 12.2}}, "ground_state": {"method": "r²SCAN", "program": "our DFT code", "energy_above_hull_meV_per_atom": 44, "magnetic_order": "ferromagnetic"}, "run_times": {"this_property": ["Our DFT code, r²SCAN single point with Bader charges (4 atoms, 17×17×17 k-mesh, spin-polarised): 55 s on 4 vCPUs (AMD EPYC)."]}}